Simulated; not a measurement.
{"formula": "TaNb5Pt2", "space_group": "P-4m2", "property": "plasma frequency and Fermi velocity", "method": {"name": "r²SCAN", "program": "The DFT code and BoltzTraP2 26.3.1", "known_error": "In our tests on 28 metals, its plasma frequencies missed the measured ones by 13% in the median and were mostly too high, most of all in the magnets Fe and FeSn, at 1.7 and 2.6 times the measured."}, "notes": ["BoltzTraP2 interpolated the bands from 2366 irreducible k-points. The sums over the Fermi surface are at 300 K, without spin–orbit coupling. The plasma frequency is Drude's, unscreened. All electrons are taken to have one mean free path λ, which isn't calculated. Correlations that make electrons heavier are left out."], "structure": {"cell": {"a": 5.158, "c": 5.194}, "sites": [["Ta", "1a", 0, 0, 0], ["Nb", "1d", 0, 0, 0.5], ["Nb", "4k", 0.2491, 0.5, 0.2546], ["Pt", "2g", 0, 0.5, 0.7597]], "relaxed_in": "r²SCAN", "starting_structure": "a calculated one from the Open Quantum Materials Database"}, "values": {"plasma_frequency_eV": 2.51, "rms_fermi_velocity_1e5_m_per_s": 1.86, "resistivity_times_mean_free_path_1e-16_ohm_m2": 16.5, "lowest_plasma_frequency_eV": 2.48, "highest_plasma_frequency_eV": 2.53, "resistivity_times_mean_free_path_along_best_axis_1e-16_ohm_m2": 16.3, "resistivity_times_mean_free_path_along_worst_axis_1e-16_ohm_m2": 16.9}, "ground_state": {"method": "r²SCAN", "program": "dft", "energy_above_hull_meV_per_atom": 0, "magnetic_order": "none"}, "notes_on_the_results": {"notes": ["The plasma frequency is 2.53 eV in the ab plane and 2.48 along c, with a root mean square of 2.51. On their own k-mesh, these sums have 1.20 states per eV and atom at the Fermi level.", "The resistivity times λ is 16.3 × 10⁻¹⁶ Ω m² in the ab plane and 16.9 along c, with a harmonic mean of 16.5."]}, "run_times": {"this_property": ["r²SCAN single point with band energies, 2 runs (8 atoms, 320 k-points): 18 s (bands at 70 k-points) and 26 s (bands at 150 k-points) on 4 vCPUs (AMD EPYC).", "r²SCAN single point with band energies, 8 runs (8 atoms, 320 k-points): from 15 s (bands at 360 k-points) to 29 s (bands at 1,183 k-points) on 16 vCPUs (AMD EPYC), summing to 2.7 min.", "BoltzTraP2, band interpolation and Boltzmann transport, 5 runs (8 atoms, 7 bands): from 6 s (70 irreducible k-points) to 62 s (2,366 irreducible k-points) on 4 vCPUs (AMD EPYC), summing to 94 s.", "Together these used 53 vCPU-minutes."]}}